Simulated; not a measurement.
{"formula": "Ge3Si", "space_group": "P-4m2", "property": "Bader charges", "method": {"name": "r²SCAN, with Bader's analysis of the density", "program": "our DFT code", "known_error": "In our tests on over 100 crystals, our DFT code's and VASP's mean charges of an element differed by 0.01 e in the median, and by about 0.3 e at most, in perchlorates, where our DFT code's match a calculation with all the electrons."}, "notes": ["Sites are numbered by element in the order of the structure's list, and are given only where an element's atoms differ by 0.05 e or more.", "A Bader charge is not an oxidation state: in a salt it's usually smaller, and in an alloy it also counts how the atoms share the space.", "Our own script averages the atoms' charges, and gives any maximum of the density on a bond between two like atoms of a non-metal or metalloid to those atoms."], "structure": {"cell": {"a": 3.967, "c": 5.604}, "sites": [["Ge", "1a", 0, 0, 0], ["Ge", "2g", 0, 0.5, 0.2557], ["Si", "1c", 0.5, 0.5, 0.5]], "relaxed_in": "r²SCAN", "starting_structure": "an ordered model of a disordered alloy, made by putting other elements into a structure from the Materials Project or the Crystallography Open Database and relaxing it with the learned potential PET-OMat"}, "values": {"mean_charges_e": {"Ge": -0.11, "Si": 0.33}, "charges_of_unlike_sites_e": {"Ge1": 0.0, "Ge2": -0.17}, "mean_basin_volumes_Å3": {"Ge": 22.8, "Si": 19.7}}, "ground_state": {"method": "r²SCAN", "program": "our DFT code", "energy_above_hull_meV_per_atom": 8, "magnetic_order": "none"}, "notes_on_the_results": {"notes": ["The remaining notes are on the crystal's structure and ground state.", "At its size, the gap in r²SCAN is typically 20 to 40% too narrow, by our tests, and can be under half the real one."]}, "run_times": {"this_property": ["Our DFT code, r²SCAN single point with Bader charges (4 atoms, 490 k-points): 6 s on 4 vCPUs (AMD EPYC)."]}}